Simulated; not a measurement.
{"property": "binding energies and charge levels of a defect pair", "host": "rhombohedral LaAlO₃", "formula": "LaAlO3", "space_group": "R-3c", "defect": "N on a site of O next to a vacancy of O", "symbol": "N_O–v_O", "method": "The defects' values and the gaps are calculated by DFT, and not measured. The main ones are the hybrid HSE06's, with PBE0's and r²SCAN's beside them where those were obtained. The program is the DFT code, a plane-wave PAW code, at 420 eV, with one mean-value k-point in each supercell. In every functional the cell is held at r²SCAN's lattice, and the host's sites and the distances between them are r²SCAN's. At each charge r²SCAN relaxed many starts in the small cell (sites, bonds made or broken, spins and random moves), and the best of those in the main cell. HSE06 then relaxed the best few at the charges that might be stable, with further starts where a carrier might settle on one atom. PBE0, whose gap is wider, relaxed HSE06's lowest states again. Charged cells have Kumagai and Oba's correction (Phys. Rev. B 89, 195205), by our own code, with the static permittivity. Band edges are the perfect crystal's in the same functional, a hybrid's from a coarse mesh plus r²SCAN's change to a fine one, and they aren't shifted to the measured gap. A hybrid's band edges have the atoms where its own relaxed perfect supercell has them. As a check of the size, r²SCAN's lowest structures were relaxed again in the large cell. There is no spin–orbit coupling, dispersion term or vibrational energy. Each run's spin is collinear and fixed. Open shells with no net spin were tried only on dangling bonds in a covalent crystal, or where some moments had turned over by themselves. Holes on separate anions were mostly tried only with parallel spins, so their net spin is undecided.", "known_error": "Against 60 measured levels of pairs, most of them in Si and none a deep one in an oxide, this method's HSE06 missed by 0.09 eV on average and by at most 0.42, so close levels or spins may be in the wrong order, and 14 of the 60 came out metastable or at or beyond a band's edge. Against 18 measured binding energies HSE06 missed by 0.21 eV on average and by at most 0.74, nearly always binding too strongly. Other functionals' values weren't checked against measurements. Levels in wide-gap oxides and nitrides are probably less sure, since they move with the share of exact exchange. The large cell moved about 95% of r²SCAN's levels and bindings by 0.09 eV or less, though it tends to move a layered host's further. Searching 61 defects again, with three times the random moves, found a lower state in HSE06 for 5 of them, by 0.2 to 0.5 eV, and at 7 of 183 stable charges.", "definitions": "The two parts are nearest neighbours of their kinds of site, and an interstitial lies beside its partner or on an atom beside it. A binding energy is the separate parts' energy less the pair's, so it's positive where they attract. At a fixed charge the parts share it in the cheapest way that their counted states allow, which may leave a hole (h⁺) or an electron (e⁻) to the crystal. At a given Fermi level each has its own stable charge, and electrons come and go at that level. A neutral defect is the lowest of its neutral state and its charged ones with their carriers given to the crystal, at the band's edge or self-trapped. Each charge has the lowest sites, shape and spin that were found for it, so a level may join states on unlike sites. Levels are thermodynamic. Stable charges, structures and unlabelled values are HSE06's. A level at or just beyond an edge is of a localised state, and may lie inside the real gap, above all where HSE06's is too narrow. Another functional's values are for the same charges, from its own valence band, and may lie outside its own gap. They're left out where no such state was obtained in it, or its lowest isn't counted. A state isn't counted if a carrier has over 30% of its weight spread on the far half of the atoms, so shallow, hydrogen-like levels are missing, and such a donor or acceptor shows as charged across the gap. Nor is one in which the host breaks down at an extreme charge, by joining its anions with more holes than the parts bring or by further atoms leaving their sites, though most that have a milder charge's shape do count, as do most pairs with v_O at +2. Such states weren't searched in full. Where a note says that a state is so much lower as another defect, with its parts further apart or in a distorted cell, that is before any charge correction. A state's energy is its cell's less the perfect cell's, with its electrons exchanged at the valence band's top and no reservoir for its atoms. Its nearest atoms are in Å from its middle. An atom's moment is the spin in its share of the cell, which can be a neighbour's dangling bond's. A small v is a vacancy.", "notes_with_values_in_HSE06_unless_they_name_another_method": ["Some of these results are doubtful; see the notes after them."], "band_gap_eV": {"HSE06": 5.46, "PBE0": 6.2, "r2SCAN": 4.4}, "binding_energies": {"at_fixed_charge": [{"reaction": "N_O(+4) + v_O(+2) → N_O–v_O(+6)", "binding_eV": {"HSE06": -0.49, "PBE0": -0.5, "r2SCAN": -0.93}}, {"reaction": "N_O(+3) + v_O(+2) → N_O–v_O(+5)", "binding_eV": {"HSE06": -0.48, "PBE0": -0.48, "r2SCAN": -0.54, "r2SCAN_in_the_large_cell": -0.43}}, {"reaction": "N_O(+1) + v_O(+2) → N_O–v_O(+3)", "binding_eV": {"HSE06": 0.37, "PBE0": 0.35, "r2SCAN": 0.0, "r2SCAN_in_the_large_cell": 0.06}}, {"reaction": "N_O(0) + v_O(+2) → N_O–v_O(+2)", "binding_eV": {"HSE06": 0.39, "PBE0": 0.39, "r2SCAN": 0.39, "r2SCAN_in_the_large_cell": 0.4}}, {"reaction": "N_O(-1) + v_O(+2) → N_O–v_O(+1)", "binding_eV": {"HSE06": 0.58, "PBE0": 0.58, "r2SCAN": 0.58, "r2SCAN_in_the_large_cell": 0.58}}, {"reaction": "N_O(-1) + v_O(+1) → N_O–v_O(0)", "binding_eV": {"HSE06": 0.36, "PBE0": 0.36, "r2SCAN": 0.36, "r2SCAN_in_the_large_cell": 0.36}}, {"reaction": "N_O(-1) + v_O(0) → N_O–v_O(-1)", "binding_eV": {"HSE06": 0.18, "PBE0": 0.17, "r2SCAN": 0.18, "r2SCAN_in_the_large_cell": 0.17}}], "by_fermi_level_in_HSE06": [{"fermi_level": "the valence band's top", "reaction": "N_O(+4) + v_O(+2) → N_O–v_O(+6)", "binding_eV": {"HSE06": -0.49}}, {"fermi_level": "mid-gap", "reaction": "N_O(-1) + v_O(+2) → N_O–v_O(+1)", "binding_eV": {"HSE06": 0.58}}, {"fermi_level": "the conduction band's bottom", "reaction": "N_O(-1) + v_O(0) → N_O–v_O(-1)", "binding_eV": {"HSE06": 0.18}}], "between_neutral_defects_in_HSE06": {"binding_eV": {"HSE06": 2.34}, "with_their_carriers_in_the_crystal": []}, "further_apart_in_r2SCAN": {"charge": 1, "about": "Some pairings beyond nearest neighbours, on the nearest pair's kinds of site, each relaxed once at its spin, with no search. A negative energy means that it's bound more strongly.", "pairings": [{"sites_apart_Å": 3.57, "energy_above_the_nearest_pair_eV": {"r2SCAN": 0.42}}, {"sites_apart_Å": 4.03, "energy_above_the_nearest_pair_eV": {"r2SCAN": 0.43}}, {"sites_apart_Å": 4.56, "energy_above_the_nearest_pair_eV": {"r2SCAN": 0.34}}, {"sites_apart_Å": 4.74, "energy_above_the_nearest_pair_eV": {"r2SCAN": 0.35}}, {"sites_apart_Å": 4.93, "energy_above_the_nearest_pair_eV": {"r2SCAN": 0.34}}, {"sites_apart_Å": 5.36, "energy_above_the_nearest_pair_eV": {"r2SCAN": 0.27}}, {"sites_apart_Å": 5.37, "energy_above_the_nearest_pair_eV": {"r2SCAN": 0.29}}, {"sites_apart_Å": 5.37, "energy_above_the_nearest_pair_eV": {"r2SCAN": 0.31}}]}}, "stable_charges_in_HSE06": [6, 5, 3, 2, 1, 0, -1], "charge_transition_levels": [{"transition": "(+6/+5)", "above_valence_band_eV": {"HSE06": 0.48, "PBE0": 0.86, "r2SCAN": -0.34, "r2SCAN_in_the_large_cell": -0.32}, "below_conduction_band_in_HSE06_eV": 4.98}, {"transition": "(+5/+3)", "above_valence_band_eV": {"HSE06": 0.95, "PBE0": 1.32, "r2SCAN": 0.04, "r2SCAN_in_the_large_cell": 0.12}, "below_conduction_band_in_HSE06_eV": 4.52}, {"transition": "(+3/+2)", "above_valence_band_eV": {"HSE06": 1.24, "PBE0": 1.61, "r2SCAN": 0.24, "r2SCAN_in_the_large_cell": 0.29}, "below_conduction_band_in_HSE06_eV": 4.23}, {"transition": "(+2/+1)", "above_valence_band_eV": {"HSE06": 1.75, "PBE0": 2.14, "r2SCAN": 1.07, "r2SCAN_in_the_large_cell": 1.08}, "below_conduction_band_in_HSE06_eV": 3.71}, {"transition": "(+1/0)", "above_valence_band_eV": {"HSE06": 3.74, "PBE0": 4.13, "r2SCAN": 2.95, "r2SCAN_in_the_large_cell": 2.97}, "below_conduction_band_in_HSE06_eV": 1.72}, {"transition": "(0/-1)", "above_valence_band_eV": {"HSE06": 4.1, "PBE0": 4.49, "r2SCAN": 3.36, "r2SCAN_in_the_large_cell": 3.36}, "below_conduction_band_in_HSE06_eV": 1.36}], "levels_of_metastable_charges_between": [{"transition": "(+5/+4)", "above_valence_band_eV": {"HSE06": 1.02, "r2SCAN": 0.02}, "below_conduction_band_in_HSE06_eV": 4.44}, {"transition": "(+4/+3)", "above_valence_band_eV": {"HSE06": 0.87, "r2SCAN": 0.05}, "below_conduction_band_in_HSE06_eV": 4.59}], "parts_alone": {"N_O": {"stable_charges_in_HSE06": [4, 3, 0, -1], "charge_transition_levels": [{"transition": "(+4/+3)", "above_valence_band_eV": {"HSE06": 0.5, "PBE0": 0.88, "r2SCAN": 0.05}, "below_conduction_band_in_HSE06_eV": 4.97}, {"transition": "(+3/0)", "above_valence_band_eV": {"HSE06": 1.33, "PBE0": 1.71, "r2SCAN": 0.42, "r2SCAN_in_the_large_cell": 0.46}, "below_conduction_band_in_HSE06_eV": 4.13}, {"transition": "(0/-1)", "above_valence_band_eV": {"HSE06": 1.95, "PBE0": 2.34, "r2SCAN": 1.26, "r2SCAN_in_the_large_cell": 1.26}, "below_conduction_band_in_HSE06_eV": 3.52}], "levels_of_metastable_charges_between": [{"transition": "(+3/+2)", "above_valence_band_eV": {"HSE06": 1.35, "PBE0": 1.72, "r2SCAN": 0.37, "r2SCAN_in_the_large_cell": 0.42}, "below_conduction_band_in_HSE06_eV": 4.12}, {"transition": "(+2/+1)", "above_valence_band_eV": {"HSE06": 1.39, "PBE0": 1.76, "r2SCAN": 0.25, "r2SCAN_in_the_large_cell": 0.31}, "below_conduction_band_in_HSE06_eV": 4.08}, {"transition": "(+1/0)", "above_valence_band_eV": {"HSE06": 1.26, "PBE0": 1.64, "r2SCAN": 0.63, "r2SCAN_in_the_large_cell": 0.63}, "below_conduction_band_in_HSE06_eV": 4.21}]}, "v_O": {"stable_charges_in_HSE06": [2, 1, 0], "charge_transition_levels": [{"transition": "(+2/+1)", "above_valence_band_eV": {"HSE06": 3.53, "PBE0": 3.91, "r2SCAN": 2.73, "r2SCAN_in_the_large_cell": 2.75}, "below_conduction_band_in_HSE06_eV": 1.94}, {"transition": "(+1/0)", "above_valence_band_eV": {"HSE06": 3.92, "PBE0": 4.3, "r2SCAN": 3.17, "r2SCAN_in_the_large_cell": 3.17}, "below_conduction_band_in_HSE06_eV": 1.54}]}}, "states": [{"method": "HSE06", "charge": 7, "stable_for_fermi_levels_eV": null, "net_spin_μB": 0, "structure": "One O lies between the sites, with 1 N at 1.41 Å, 1 Al at 1.80 Å, 1 O at 2.19 Å and 2 La at 2.38 to 3.20 Å. One O lies between the sites, with 1 N at 1.42 Å, 1 Al at 1.88 Å, 2 O at 2.14 to 2.40 Å and 3 La at 2.41 to 3.19 Å. One N lies 0.61 Å from a 6-fold site of O, with 3 O at 1.33 to 1.42 Å and 2 La at 2.45 to 2.83 Å. A 6-fold site of O is empty, 3.36 Å from the O, 1.14 Å from the O and 2.30 Å from the N. A 6-fold site of O is empty, 1.85 Å from the O, 3.62 Å from the O and 2.85 Å from the N. A 6-fold site of O is empty, 1.31 Å from the O, 3.30 Å from the O and 2.37 Å from the N. A 6-fold site of O is empty, 3.35 Å from the O, 1.97 Å from the O and 2.76 Å from the N.", "energy_eV": {"HSE06": 746.256}, "of_which_Kumagai_Oba_correction_eV": 2.774}, {"method": "HSE06", "charge": 6, "stable_for_fermi_levels_eV": [0.0, 0.48], "net_spin_μB": 1, "structure": "One N lies 0.95 Å from a 6-fold site of O, with 2 O at 1.31 to 1.35 Å and 2 La at 2.45 to 2.48 Å. A 6-fold site of O is empty, 2.41 Å from the N. A 6-fold site of O is empty, 2.57 Å from the N. The two empty sites are 4.55 Å apart. Of the host's other atoms, these have drawn apart: Al–O from 1.90 to 2.52 Å and O–La from 2.52 to 3.29 Å. Its largest moments, in μB, are 0.57 on N, 0.18 on O and 0.14 on O.", "energy_eV": {"HSE06": 746.188}, "of_which_Kumagai_Oba_correction_eV": 2.05, "nearest_atoms": ["N 0.16 0.61 0.23", "O 1.11 0.04 0.92", "O 0.75 1.16 -0.86", "Al 2.06 -2.32 -2.40", "Al -0.66 -0.82 2.30", "Al -3.43 1.01 -0.23", "Al 2.44 1.14 -0.01", "O -4.37 0.10 1.10", "O -0.72 -1.93 0.90", "O -0.75 0.89 2.82", "La -0.83 -0.84 -1.47", "O -2.18 -1.35 3.01", "La -0.72 2.77 1.10", "O 0.68 -2.79 -1.24", "O 0.81 -1.32 -3.37", "O -3.27 -0.63 -1.14", "O 3.41 -1.31 -3.18", "O 3.28 -2.82 -1.08", "O 3.24 1.63 -1.46", "La -3.39 -2.27 0.98", "O -3.17 2.41 0.99", "O 3.63 0.11 0.73", "La -3.36 0.95 3.23", "O -2.01 1.66 -1.25", "La 2.06 0.96 -3.56", "La 2.15 -2.35 1.06"], "next_state_found": {"method": "HSE06", "higher_by_eV": {"HSE06": 0.17}, "net_spin_μB": 1, "structure": "One N lies between the sites, with 2 O at 1.31 to 1.38 Å, 1 Al at 2.02 Å and 2 La at 2.47 to 2.69 Å. A 6-fold site of O is empty, 1.54 Å from the N. A 6-fold site of O is empty, 3.18 Å from the N. The two empty sites are 2.70 Å apart. Of the host's other atoms, these have drawn apart: Al–O from 1.90 to 2.72 Å. Its largest moments, in μB, are 0.52 on N, 0.20 on O and 0.14 on O."}}, {"method": "HSE06", "charge": 5, "stable_for_fermi_levels_eV": [0.48, 0.95], "net_spin_μB": 0, "structure": "One N lies between the sites, with 2 O at 1.44 to 1.48 Å, 1 Al at 1.84 Å and 2 La at 2.41 to 2.68 Å. A 6-fold site of O is empty, 1.38 Å from the N. A 6-fold site of O is empty, 3.14 Å from the N. The two empty sites are 2.70 Å apart. Of the host's other atoms, these have drawn apart: O–Al from 1.90 to 2.49 Å and Al–O from 1.90 to 2.52 Å.", "energy_eV": {"HSE06": 746.671}, "of_which_Kumagai_Oba_correction_eV": 1.333, "nearest_atoms": ["N 0.95 0.40 -0.87", "O 1.01 1.54 -1.74", "O 1.78 -0.62 -1.54", "Al 2.72 0.74 -0.51", "Al -3.19 0.67 -0.78", "O -0.66 0.48 1.99", "Al -0.38 -1.21 1.72", "O -0.31 -2.22 0.29", "La -0.55 -1.14 -1.97", "O -3.10 -1.00 -1.62", "O -4.32 -0.11 0.47", "O -1.64 1.17 -1.67", "O 1.11 -1.56 2.55", "O -2.90 2.06 0.45", "O 3.50 -0.41 0.52", "La -3.17 -2.64 0.45", "O -1.71 -1.94 2.58", "La -0.44 2.29 0.43", "O 2.57 2.17 0.47", "La -3.13 0.62 2.67", "La 2.38 0.64 2.74", "La 2.34 -2.63 0.45", "Al -0.47 2.13 -2.87", "O 3.82 1.17 -1.77", "O -0.25 0.56 -3.93", "La 2.29 0.60 -4.01"], "next_state_found": {"method": "HSE06", "higher_by_eV": {"HSE06": 0.46}, "net_spin_μB": 0, "structure": "One N lies 0.61 Å from a 6-fold site of O, with 2 O at 1.44 to 1.48 Å, 1 Al at 2.20 Å and 3 La at 2.47 to 2.96 Å. A 6-fold site of O is empty, 2.51 Å from the N. Of the host's other atoms, these have drawn apart: O–Al from 1.90 to 2.71 Å, Al–O from 1.90 to 2.74 Å and O–La from 2.68 to 3.49 Å."}}, {"method": "HSE06", "charge": 4, "stable_for_fermi_levels_eV": null, "net_spin_μB": 1, "structure": "One N lies between the sites, with 1 O at 1.35 Å, 1 Al at 1.82 Å and 3 La at 2.43 to 3.33 Å. A 6-fold site of O is empty, 1.92 Å from the N. A 6-fold site of O is empty, 1.68 Å from the N. The two empty sites are 2.70 Å apart. Its largest moments, in μB, are 0.61 on N and 0.27 on O.", "energy_eV": {"HSE06": 747.693}, "of_which_Kumagai_Oba_correction_eV": 0.848}, {"method": "HSE06", "charge": 3, "stable_for_fermi_levels_eV": [0.95, 1.24], "net_spin_μB": 0, "structure": "One N lies 0.45 Å from a 6-fold site of O, with 1 O at 1.58 Å, 2 Al at 1.87 to 2.20 Å and 4 La at 2.62 to 2.99 Å. A 6-fold site of O is empty, 2.33 Å from the N. Of the host's other atoms, these have drawn apart: O–Al from 1.90 to 2.65 Å.", "energy_eV": {"HSE06": 748.563}, "of_which_Kumagai_Oba_correction_eV": 0.427, "nearest_atoms": ["N -1.16 -0.03 0.08", "O -0.50 0.55 1.40", "Al -0.15 -1.24 1.09", "Al 2.73 0.72 -1.28", "Al -2.79 0.74 -1.17", "O 1.38 -1.37 1.99", "O 2.33 -0.90 -2.11", "O 1.27 1.48 -2.16", "O 3.71 -0.23 -0.02", "O 2.65 2.14 -0.08", "La -0.15 2.37 -0.16", "O 0.17 -2.43 -0.16", "La -2.87 0.68 2.11", "O -2.66 2.28 -0.12", "O -1.41 1.32 -2.32", "La -0.14 -0.89 -2.36", "La 2.69 0.73 2.18", "O -1.33 -1.96 2.15", "O -2.82 -0.91 -2.09", "La 2.67 -2.51 -0.10", "La -2.85 -2.49 -0.07", "O -4.16 0.06 -0.05", "O 1.27 2.80 2.08"], "next_state_found": {"method": "HSE06", "higher_by_eV": {"HSE06": 0.6}, "net_spin_μB": 2, "structure": "One N lies on a 6-fold site of O, with 2 Al at 1.99 to 2.04 Å, 3 O at 2.47 to 2.57 Å and 3 La at 2.71 to 2.83 Å. A 6-fold site of O is empty, 2.66 Å from the N. Its largest moments, in μB, are 1.47 on N and 0.16 on O."}}, {"method": "HSE06", "charge": 2, "stable_for_fermi_levels_eV": [1.24, 1.75], "net_spin_μB": 1, "structure": "One N lies on a 6-fold site of O, with 2 Al at 1.89 to 2.03 Å and 4 La at 2.64 to 2.86 Å. A 6-fold site of O is empty, 2.46 Å from the N. Its largest moments, in μB, are 0.80 on N.", "energy_eV": {"HSE06": 749.799}, "of_which_Kumagai_Oba_correction_eV": 0.168, "nearest_atoms": ["N -0.63 0.31 1.01", "Al -0.75 -1.37 0.17", "Al -0.62 1.91 2.26", "Al 2.19 0.37 -2.21", "O 0.73 1.14 -3.06", "O 1.79 -1.24 -3.05", "O -0.38 -2.64 -1.10", "O 3.17 -0.58 -0.95", "O -1.95 -0.54 -1.01", "O 2.11 1.79 -0.98", "O 0.83 -1.81 1.07", "La -0.67 1.99 -1.02", "O 0.83 2.58 1.23", "O 0.61 0.94 3.34", "La -3.36 0.33 1.20", "La 2.11 0.38 1.25", "O -1.87 2.77 1.15", "La -0.69 -1.24 -3.29", "La -0.64 -1.24 3.42", "O -1.91 -2.26 1.16", "O -2.06 1.25 3.33", "La 2.10 -2.84 -1.01"], "next_state_found": {"method": "HSE06", "higher_by_eV": {"HSE06": 0.04}, "net_spin_μB": 1, "structure": "One N lies on a 6-fold site of O, with 2 Al at 1.89 to 2.02 Å and 4 La at 2.66 to 2.86 Å. A 6-fold site of O is empty, 2.62 Å from the N. Its largest moments, in μB, are 0.80 on N."}}, {"method": "HSE06", "charge": 1, "stable_for_fermi_levels_eV": [1.75, 3.74], "net_spin_μB": 0, "structure": "One N lies on a 6-fold site of O, with 2 Al at 1.86 to 1.95 Å and 4 La at 2.56 to 2.74 Å. A 6-fold site of O is empty, 2.51 Å from the N.", "energy_eV": {"HSE06": 751.552}, "of_which_Kumagai_Oba_correction_eV": 0.018, "nearest_atoms": ["N -1.25 0.10 0.02", "Al -0.12 0.91 -1.21", "Al -2.66 -0.74 1.08", "Al 2.81 -0.78 1.17", "O 1.50 1.36 -2.04", "O 2.41 0.82 2.02", "O 1.36 -1.56 2.05", "O 2.72 -2.18 -0.06", "O 3.79 0.18 -0.09", "La -0.10 0.81 2.20", "O -0.04 -0.73 -2.19", "La -0.11 -2.32 -0.02", "La -2.68 2.32 0.00", "O 0.23 2.34 -0.01", "O -1.33 -1.41 2.25", "La -2.67 -0.75 -2.17", "O -2.58 -2.35 0.03", "La 2.72 -0.79 -2.30", "O -2.88 0.82 2.18", "O -4.10 -0.12 -0.02", "O -1.23 1.80 -2.29", "La 2.71 2.44 -0.02"]}, {"method": "HSE06", "charge": 0, "stable_for_fermi_levels_eV": [3.74, 4.1], "net_spin_μB": 1, "structure": "One N lies on a 6-fold site of O, with 2 Al at 1.88 to 1.93 Å and 4 La at 2.55 to 2.70 Å. A 6-fold site of O is empty, 2.60 Å from the N. Its largest moments, in μB, are 0.19 on Al, 0.15 on Al and 0.12 on La.", "energy_eV": {"HSE06": 755.294}, "of_which_Kumagai_Oba_correction_eV": 0, "nearest_atoms": ["N -0.67 0.31 1.07", "Al -0.67 -1.29 0.09", "Al -0.58 1.87 2.19", "Al 2.18 0.35 -2.23", "La -0.60 1.85 -1.01", "La -3.22 0.34 1.11", "O 1.90 -1.25 -3.16", "O 3.26 -0.57 -1.00", "O -0.40 -2.69 -1.15", "O 0.89 -1.92 0.99", "O 2.19 1.85 -1.09", "O 0.84 1.18 -3.25", "La -0.58 -1.17 3.27", "La 2.04 0.33 1.14", "O -2.00 -0.60 -1.10", "La -0.62 -1.23 -3.29", "O 0.88 2.55 1.16", "O 0.65 1.03 3.39", "O -1.84 2.83 1.09", "O -2.04 1.29 3.31", "O -1.85 -2.25 1.10", "La 2.10 -2.80 -1.07"], "next_state_found": {"method": "HSE06", "higher_by_eV": {"HSE06": 0.04}, "net_spin_μB": 1, "structure": "One N lies on a 6-fold site of O, with 2 Al at 1.87 to 1.92 Å and 4 La at 2.55 to 2.72 Å. A 6-fold site of O is empty, 2.72 Å from the N. Its largest moments, in μB, are 0.19 on Al, 0.15 on Al and 0.11 on La."}}, {"method": "HSE06", "charge": -1, "stable_for_fermi_levels_eV": [4.1, 5.46], "net_spin_μB": 0, "structure": "One N lies on a 6-fold site of O, with 2 Al at 1.89 to 1.91 Å and 4 La at 2.49 to 2.71 Å. A 6-fold site of O is empty, 2.66 Å from the N.", "energy_eV": {"HSE06": 759.397}, "of_which_Kumagai_Oba_correction_eV": 0.105, "nearest_atoms": ["N -0.69 0.30 1.10", "Al -0.59 -1.24 0.01", "Al 2.11 0.32 -2.20", "Al -0.57 1.88 2.17", "La -0.56 1.82 -1.05", "La -3.18 0.33 1.08", "La -0.56 -1.16 3.21", "La 2.02 0.32 1.06", "O 1.95 -1.26 -3.23", "La -0.57 -1.22 -3.27", "O -0.41 -2.73 -1.17", "O 3.35 -0.56 -1.06", "O 0.85 1.20 -3.31", "O 0.88 -1.95 1.00", "O 2.23 1.90 -1.13", "O -2.01 -0.59 -1.12", "O 0.89 2.55 1.12", "O 0.68 1.05 3.37", "O -1.83 2.83 1.07", "O -2.02 1.33 3.32", "O -1.84 -2.23 1.04", "La 2.09 -2.74 -1.10", "O -3.08 -1.17 3.20"], "next_state_found": {"method": "HSE06", "higher_by_eV": {"HSE06": 0.03}, "net_spin_μB": 0, "structure": "One N lies on a 6-fold site of O, with 2 Al at 1.89 to 1.91 Å and 4 La at 2.52 to 2.67 Å. A 6-fold site of O is empty, 2.82 Å from the N."}}], "search": {"charges_tried": [-3, -2, -1, 0, 1, 2, 3, 4, 5, 6, 7, 8], "r2SCAN_relaxations_in_the_small_cell": 505, "r2SCAN_relaxations_in_the_main_cell": 74, "HSE06_relaxations": 33}, "host_crystal": {"lattice": "relaxed in r²SCAN", "primitive_cell_Å": ["-2.6840 1.5496 4.3700", "-2.6840 -1.5496 -4.3700", "0.0000 -3.0992 4.3700"], "atoms_Å": ["La -2.6840 -1.5496 -1.0925", "La -2.6840 -1.5496 5.4625", "Al 0.0000 0.0000 0.0000", "Al -2.6840 -1.5496 2.1850", "O -2.8458 0.0000 3.2775", "O -2.5221 -3.0992 1.0925", "O -3.9450 -2.4646 3.2775", "O -1.4229 -0.6346 1.0925", "O -1.2610 -2.1842 3.2775", "O -4.1069 -0.9150 1.0925"], "static_permittivity_in_r2SCAN_xx_yy_zz": [25.7, 25.7, 28.8], "supercells": {"small": {"atoms": 80, "nearest_image_Å": 10.7}, "main": {"atoms": 160, "nearest_image_Å": 13.1, "matrix": [[-1, 1, -1], [-1, 1, 3], [3, 1, -1]], "k_point": [0.23, -0.23, -0.25]}, "large": {"atoms": 330, "nearest_image_Å": 16.1}}}, "notes_on_the_results": {"notes_with_values_in_HSE06_unless_they_name_another_method": ["N_O–v_O(+6) moves, in r²SCAN, by -0.28 eV in the large cell, so its energy isn't converged with the size.", "N_O–v_O(+6) fits a point charge poorly, so its correction may be off by 0.2 eV, by a rough estimate.", "N_O–v_O(+5) moves, in r²SCAN, by -0.25 eV in the large cell, so its energy isn't converged with the size.", "N_O(+4) was, in HSE06, 0.27 eV lower in a cell that had distorted as a whole, which isn't counted.", "N_O(+1) has another spin within 0.1 eV, so its spin is undecided."]}, "run_times": ["search of many r²SCAN relaxations, four at a time, in the small cell, 16 runs (79 to 80 atoms): 330 to 2,025 s each on 16 vCPUs (AMD EPYC, Intel Xeon).", "r²SCAN relaxation, in the main cell, 83 runs: 46 to 376 s each on 8 vCPUs (AMD EPYC, Intel Xeon).", "HSE06 band edges, in the primitive cell (10 atoms): 12 s on 32 vCPUs (AMD EPYC).", "r²SCAN band edges, in the primitive cell, 2 runs (10 atoms): 6 to 11 s each on 32 vCPUs (AMD EPYC).", "HSE06 relaxation, in the main cell, 34 runs: 6 to 22 s each on one H100.", "r²SCAN relaxation, in the large cell, 9 runs: 5 to 15 s each on one H100.", "PBE0 relaxation, in the main cell, 9 runs: 5 to 9 s each on one H100.", "PBE0 band edges, in the primitive cell (10 atoms): 12 s on 32 vCPUs (AMD EPYC).", "HSE06 band edges, in the primitive cell (10 atoms): 35 s on 16 vCPUs (Intel Xeon).", "PBE0 band edges, in the primitive cell (10 atoms): 26 s on 16 vCPUs (Intel Xeon)."]}